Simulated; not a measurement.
{"formula": "KNaSrBr4", "space_group": "Imma", "property": "Bader charges", "method": {"name": "r²SCAN+rVV10, with Bader's analysis of the density", "program": "our DFT code", "known_error": "In our tests on over 100 crystals, our DFT code's and VASP's mean charges of an element differed by 0.01 e in the median, and by about 0.3 e at most, in perchlorates, where our DFT code's match a calculation with all the electrons."}, "notes": ["A Bader charge is not an oxidation state: in a salt it's usually smaller, and in an alloy it also counts how the atoms share the space.", "Our own script averages the atoms' charges, and gives any maximum of the density on a bond between two like atoms of a non-metal or metalloid to those atoms.", "The remaining notes are on the crystal's structure and ground state.", "The gap of a halide in r²SCAN+rVV10 is typically 25 to 35% too narrow, by our tests."], "caution": "The crystal's structure or ground state is in some doubt; see the notes after the results.", "values": {"mean_charges_e": {"K": 0.85, "Na": 0.88, "Sr": 1.59, "Br": -0.83}, "mean_basin_volumes_Å3": {"K": 21.8, "Na": 10.4, "Sr": 19.8, "Br": 46.1}}, "structure": {"cell": {"a": 9.976, "b": 9.587, "c": 9.95}, "sites": [["K", "4e", 0, 0.25, 0.5865], ["Na", "4c", 0.25, 0.25, 0.25], ["Sr", "4a", 0, 0, 0], ["Br", "8h", 0, 0.0586, 0.2949], ["Br", "8i", 0.1892, 0.25, -0.0356]], "relaxed_in": "r²SCAN+rVV10", "starting_structure": "a calculated one from the Alexandria database"}, "ground_state": {"method": "r²SCAN+rVV10", "program": "our DFT code", "energy_above_hull_meV_per_atom": 58, "magnetic_order": "none"}, "notes_on_the_results": {"notes": ["The remaining notes are on the crystal's structure and ground state.", "The crystal's relaxation moved far from the starting structure."]}, "run_times": {"this_property": ["Our DFT code, r²SCAN+rVV10 single point with Bader charges (14 atoms, 96 k-points): 13 s on 16 vCPUs (Intel Xeon)."]}}